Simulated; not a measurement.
{"formula": "CaBi2F12", "space_group": "P-1", "property": "electric field gradients and quadrupole couplings", "method": {"name": "r²SCAN+rVV10", "program": "dft", "known_error": "In our tests on 74 crystals, 83 quadrupole couplings of various elements lay typically 10% from the measured ones, and within 25% four times in five, though small ones can be far off."}, "notes": ["The gradients are for atoms at rest. Vzz is the tensor's principal value of largest size. A coupling is the size of eQVzz/h, for the isotope's tabulated quadrupole moment Q (Stone, IAEA, INDC(NDS)-0833, 2021, and for Bi arXiv:2503.19488). A site's number counts its element's sites in the structure's order. The gradients are calculated with harder PAW data than usual, which can change the gradients at elements other than Bi by about a tenth.", "Spin–orbit coupling is left out, which can move the gradients at and beside Bi. In our tests it moved some heavy elements' by next to nothing, and Bi's in Bi₂Se₃ by over half.", "The remaining notes are on the crystal's structure and ground state.", "The gap of a halide in r²SCAN+rVV10 is typically 25 to 35% too narrow, by our tests."], "values": {"sites": {"Ca": {"Vzz_1e21_V_per_m2": 1.35, "asymmetry": 0.66, "isotope": "43Ca", "quadrupole_coupling_size_MHz": 1.34, "highest_NQR_line_MHz": 0.273}, "Bi": {"Vzz_1e21_V_per_m2": 11.1, "asymmetry": 0.2, "Vzz_axis": "at 62° to its shortest bond (to F)", "isotope": "209Bi", "quadrupole_coupling_size_MHz": 113, "highest_NQR_line_MHz": 18.8}, "F1": {"Vzz_1e21_V_per_m2": 20.4, "asymmetry": 0.04}, "F2": {"Vzz_1e21_V_per_m2": 20.4, "asymmetry": 0.03}, "F3": {"Vzz_1e21_V_per_m2": 14.2, "asymmetry": 0.08}, "F4": {"Vzz_1e21_V_per_m2": 15.0, "asymmetry": 0.08}, "F5": {"Vzz_1e21_V_per_m2": 21.7, "asymmetry": 0.04}, "F6": {"Vzz_1e21_V_per_m2": 15.7, "asymmetry": 0.06}}}, "structure": {"cell": {"a": 5.082, "b": 5.732, "c": 8.792, "alpha": 104.57, "beta": 91.19, "gamma": 115.88}, "sites": [["Ca", "1a", 0, 0, 0], ["Bi", "2i", 0.2259, 0.4734, 0.7163], ["F", "2i", 0.1864, 0.7316, 0.6163], ["F", "2i", 0.1999, 0.7559, 0.2877], ["F", "2i", 0.2156, 0.7254, 0.9275], ["F", "2i", 0.2892, 0.2653, 0.8595], ["F", "2i", 0.2976, 0.2461, 0.531], ["F", "2i", 0.3304, 0.2846, 0.2187]], "relaxed_in": "r²SCAN+rVV10", "starting_structure": "a guess, made by putting other elements into another crystal's structure, and relaxing or resizing it with learned potentials"}, "ground_state": {"method": "r²SCAN+rVV10", "program": "dft", "energy_above_hull_meV_per_atom": 0, "magnetic_order": "none"}, "notes_on_the_results": {"notes": ["By Löwdin's projections, Bi's p orbital along the axis of Vzz holds 0.45 electrons, and the two across it 0.45 each on average. These counts move charge from anions to cations, so they compare only between sites with like neighbours, and to about 0.03 electron. In our tests an imbalance of under 0.2 electron followed the gradient poorly."]}, "run_times": {"this_property": ["r²SCAN+rVV10 single point with electric field gradients (15 atoms, 192 k-points, 800 eV cutoff): 31 s on 16 vCPUs (AMD EPYC).", "r²SCAN+rVV10 single point (15 atoms, 192 k-points): 16 s on 16 vCPUs (AMD EPYC).", "Together these used 13 vCPU-minutes."]}}